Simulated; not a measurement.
{"formula": "Sc6SbAs2Se3", "space_group": "C2/m", "property": "relaxed structure and formation energy", "method": {"name": "r²SCAN", "program": "dft", "known_error": "On compounds other than oxides and halides in our tests, it missed measured formation enthalpies by 0.06 eV per atom and volumes by 1.6% on average. Its competing phases and elements may have used any of our builds. Put on one zero, their energies agreed within 0.13 meV per atom in nine of ten, but about one magnetic run in fifty ended in another state."}, "notes": ["A learned potential took the relaxation's first steps, and DFT finished it. No distortion of lower symmetry was looked for, except any that an order of spins or orbitals brings, so the crystal may be unstable against one.", "The values with spin–orbit coupling rest on a further run, with no atom moved. All the others leave it out.", "The hull is built from a list of measured and predicted phases of these elements, in the same method. Most of those were relaxed by a learned potential and then loosely by DFT, which in a few left the potential's cell as it was.", "In our tests the cohesive energies of 22 transition metals missed by 0.4 eV per atom on average, and a compound carries its elements' errors in proportion.", "The states at the Fermi level are averaged over about 0.1 eV.", "A label such as Sc1 counts that element's sites, in the structure's order.", "Our list of phases has no other structure of this formula, so none was compared."], "values": {"formation_energy_eV_per_atom": -1.648, "energy_above_hull_meV_per_atom": 28, "cohesive_energy_eV_per_atom": 4.98, "band_gap_eV": 0.0, "states_at_fermi_level_per_eV_per_atom": 0.41, "unenhanced_sommerfeld_coefficient_mJ_per_K2_per_mol_of_atoms": 0.98, "density_g_per_cm3": 5.05, "volume_Å3_per_atom": 21.33, "magnetic_order": "none", "formation_energy_with_spin_orbit_eV_per_atom": -1.648, "band_gap_with_spin_orbit_eV": 0.0, "states_at_fermi_level_with_spin_orbit_per_eV_per_atom": 0.41, "dimensions_of_bonding": 3, "is_polar": false, "nearest_neighbours_Å": {"Sc–As": 2.68, "Sc–Se": 2.71, "Sc–Sb": 2.84}, "neighbours": {"Sc1": "3 As (1 at 2.68 and 2 at 2.71 Å) and 3 Se (2 at 2.84 and 1 at 2.85 Å) [ScAs₃Se₃ octahedron]", "Sc2": "2 As at 2.70 Å, 3 Se (1 at 2.72 and 2 at 2.86 Å) and 1 Sb at 2.86 Å", "Sc3": "1 As at 2.70 Å, 3 Se (2 at 2.71 and 1 at 2.83 Å) and 2 Sb at 2.84 Å [ScAsSe₃, with angles of 90, 92, 93 and 177°]", "Sb": "6 Sc (4 at 2.84 and 2 at 2.86 Å) [octahedron, angles 86 to 94°]", "As": "6 Sc (1 at 2.68, 3 at 2.70 and 2 at 2.71 Å)", "Se1": "6 Sc (4 at 2.71 and 2 at 2.85 Å)", "Se2": "6 Sc at 2.72 to 2.86 Å"}, "shortest_distances_of_other_pairs_Å": {"Sc–Sc": 3.73, "Sb–Sb": 3.91}, "lowest_mixture_of_other_formulas": [{"formula": "Sc2AsSe", "space_group": "P6_3/mmc", "share_of_atoms": 0.667, "formation_energy_eV_per_atom": -1.767, "structure_is_from": "Alexandria"}, {"formula": "Sc2SbSe", "space_group": "Pnma", "share_of_atoms": 0.333, "formation_energy_eV_per_atom": -1.494, "structure_is_by_analogy": true}], "energy_above_that_mixture_meV_per_atom": 28}, "structure": {"cell": {"a": 17.093, "b": 3.909, "c": 7.872, "beta": 103.22}, "sites": [["Sc", "4i", 0.1715, 0, 0.5763], ["Sc", "4i", 0.1719, 0, 0.1014], ["Sc", "4i", 0.4949, 0, 0.7363], ["Sb", "2a", 0, 0, 0], ["As", "4i", 0.3328, 0, 0.6643], ["Se", "2c", 0, 0, 0.5], ["Se", "4i", 0.3353, 0, 0.1664]], "relaxed_in": "r²SCAN", "before_relaxation": {"source": "a calculated one from the Alexandria database", "space_group": "C2/m", "cell": {"a": 17.162, "b": 3.917, "c": 7.885, "beta": 103.33}, "sites": [["Sc", "4i", 0.1715, 0, 0.5768], ["Sc", "4i", 0.1726, 0, 0.1003], ["Sc", "4i", 0.4947, 0, 0.7356], ["Sb", "2a", 0, 0, 0], ["As", "4i", 0.3328, 0, 0.6649], ["Se", "2c", 0, 0, 0.5], ["Se", "4i", 0.3359, 0, 0.1668]]}}, "notes_on_the_results": {"notes": ["Through its 3 As and 3 Se, Sc1 shares edges with 12 Sc, and corners with 6 Sc (Sc–As/Se–Sc 175 to 180°). Through its 2 As and 3 Se, Sc2 shares edges with 8 Sc, and corners with 9 Sc (Sc–As/Se–Sc 93 to 177°). Through its 1 As and 3 Se, Sc3 shares edges with 5 Sc, and corners with 10 Sc (Sc–As/Se–Sc 92 to 180°). That count leaves out Sb.", "The formation energy is relative to hcp Sc (ferromagnetic in r²SCAN, unlike the real metal; the moments lower that metal by about 40 meV per Sc atom), rhombohedral Sb, black As (not its usual form) and trigonal Se.", "No lower state came from starting with parallel spins."]}, "run_times": {"relaxation_and_ground_state": ["The learned potential PET-MAD, first guess at the structure, which DFT may not use (12 atoms): 11 s on 4 vCPUs (AMD EPYC).", "r²SCAN single point, 2 runs (12 atoms): 14 s (144 k-points, light settings) and 18 s (36 k-points, spin-polarised) on 4 vCPUs (AMD EPYC).", "r²SCAN single point, 3 runs (12 atoms): from 11 s (144 k-points, spin-polarised, light settings) to 12 s (405 k-points) on 16 vCPUs (AMD EPYC), summing to 34 s.", "r²SCAN relaxation (12 atoms, 160 k-points, 5 steps): 16 s on 16 vCPUs (AMD EPYC).", "r²SCAN single point with band energies (12 atoms, 200 k-points, bands at 282 k-points): 22 s on 16 vCPUs (AMD EPYC).", "r²SCAN single point with density of states (12 atoms, 80 k-points, 640-point k-mesh for the density of states): 13 s on 16 vCPUs (AMD EPYC).", "r²SCAN+SOC single point with density of states (12 atoms, 80 k-points, 640-point k-mesh for the density of states): 49 s on 16 vCPUs (AMD EPYC).", "Together these used 39 vCPU-minutes."]}}